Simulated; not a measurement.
{"formula": "Pd7Pt3Cu2", "space_group": "P2/m", "property": "relaxed structure and formation energy", "method": {"name": "r²SCAN", "program": "dft", "known_error": "On alloys and other crystals with few anions or none in our tests, it missed measured formation enthalpies by 0.05 eV per atom and volumes by 1.5% on average. Its competing phases and elements may have used any of our builds. Put on one zero, their energies agreed within 0.13 meV per atom in nine of ten, but about one magnetic run in fifty ended in another state."}, "notes": ["A learned potential took the relaxation's first steps, and DFT finished it. No distortion of lower symmetry was looked for, except any that an order of spins or orbitals brings, so the crystal may be unstable against one.", "The values with spin–orbit coupling rest on a further run, with no atom moved and the spins started along c. All the others leave it out.", "The hull is built from a list of measured and predicted phases of these elements, in the same method. Most of those were relaxed by a learned potential and then loosely by DFT, which in a few left the potential's cell as it was.", "In our tests the cohesive energies of 22 transition metals missed by 0.4 eV per atom on average, and a compound carries its elements' errors in proportion.", "The states at the Fermi level are averaged over about 0.1 eV.", "A label such as Pd1 counts that element's sites, in the structure's order.", "The formation energy is relative to fcc Pd (ferromagnetic in r²SCAN, unlike the real metal; the moments lower that metal by about 10 meV per Pd atom), fcc Pt and fcc Cu.", "Our list of phases has no other structure of this formula, so none was compared."], "caution": "Some of these results are doubtful; see the notes after them.", "structure": {"cell": {"a": 4.947, "b": 2.69, "c": 13.333, "beta": 95.91}, "sites": [["Pd", "1a", 0, 0, 0], ["Pd", "2m", 0.2729, 0, 0.8293], ["Pd", "2n", 0.2272, 0.5, 0.1719], ["Pd", "2n", 0.2502, 0.5, 0.5008], ["Pt", "1e", 0.5, 0.5, 0], ["Pt", "2m", 0.4614, 0, 0.3393], ["Cu", "2n", 0.0438, 0.5, 0.6718]], "relaxed_in": "r²SCAN", "before_relaxation": {"source": "a calculated one from the Alexandria database", "space_group": "P2/m", "cell": {"a": 5.005, "b": 2.718, "c": 13.477, "beta": 95.93}, "sites": [["Pd", "1a", 0, 0, 0], ["Pd", "2m", 0.2726, 0, 0.8295], ["Pd", "2n", 0.2287, 0.5, 0.1716], ["Pd", "2n", 0.2506, 0.5, 0.5018], ["Pt", "1e", 0.5, 0.5, 0], ["Pt", "2m", 0.4614, 0, 0.3392], ["Cu", "2n", 0.0418, 0.5, 0.6721]]}}, "values": {"formation_energy_eV_per_atom": 0.015, "energy_above_hull_meV_per_atom": 94, "cohesive_energy_eV_per_atom": 4.45, "band_gap_eV": 0.0, "states_at_fermi_level_per_eV_per_atom": 1.23, "unenhanced_sommerfeld_coefficient_mJ_per_K2_per_mol_of_atoms": 2.9, "density_g_per_cm3": 13.71, "volume_Å3_per_atom": 14.71, "magnetic_order": "ferromagnetic", "kind_of_order_is_decided_in_this_method": false, "net_moment_μB_per_formula_unit": 1.65, "formation_energy_with_spin_orbit_eV_per_atom": 0.014, "band_gap_with_spin_orbit_eV": 0.0, "states_at_fermi_level_with_spin_orbit_per_eV_per_atom": 1.36, "dimensions_of_bonding": 3, "is_polar": false, "nearest_neighbours_Å": {"Pd–Pd": 2.47, "Pd–Cu": 2.59, "Pt–Pt": 2.69}, "neighbours": {"Pd1": "8 Pd (2 at 2.69, 2 at 2.76 and 4 at 2.79 Å) and 4 Pt at 2.82 Å [cuboctahedron]", "Pd2": "2 Cu at 2.65 Å, 7 Pd at 2.69 to 2.82 Å and 3 Pt (1 at 2.72 and 2 at 2.78 Å) [cuboctahedron]", "Pd3": "1 Cu at 2.59 Å, 8 Pd at 2.69 to 2.82 Å and 3 Pt (2 at 2.76 and 1 at 2.78 Å) [cuboctahedron]", "Pd4": "4 Pd (2 at 2.47 and 2 at 2.69 Å), 2 Cu at 2.59 Å and 4 Pt (2 at 2.79 and 2 at 2.83 Å)", "Pt1": "2 Pt at 2.69 Å and 10 Pd (6 at 2.78 and 4 at 2.82 Å) [cuboctahedron]", "Pt2": "2 Pt at 2.69 Å, 7 Pd at 2.72 to 2.83 Å and 4 Cu (2 at 2.81 and 2 at 2.83 Å)", "Cu": "5 Pd (3 at 2.59 and 2 at 2.65 Å), 2 Cu at 2.69 Å and 4 Pt (2 at 2.81 and 2 at 2.83 Å)"}, "lowest_mixture_of_other_formulas": [{"formula": "Pd5Pt2Cu", "space_group": "Immm", "share_of_atoms": 0.667, "formation_energy_eV_per_atom": -0.067, "structure_is_by_analogy": true}, {"formula": "Pd2PtCu", "space_group": "Cmmm", "share_of_atoms": 0.333, "formation_energy_eV_per_atom": -0.102, "structure_is_from": "Alexandria"}], "energy_above_that_mixture_meV_per_atom": 94}, "notes_on_the_results": {"notes": ["The magnetic order is undecided, since the lowest states are too close to rank with confidence. DFT often gives a metal weak moments that the real one lacks, so this one's may not be real.", "Spin–orbit coupling takes its largest spin moment from 0.25 to 0.04 μB."]}, "run_times": {"relaxation_and_ground_state": ["The learned potential PET-MAD, first guess at the structure, which DFT may not use (12 atoms): 14 s on 4 vCPUs (AMD EPYC).", "r²SCAN single point, 2 runs (12 atoms): 18 s (180 k-points, light settings) and 23 s (56 k-points, spin-polarised) on 4 vCPUs (Intel Xeon).", "r²SCAN single point, 21 runs: from 13 s (12 atoms, 180 k-points, spin-polarised, light settings) to 2.3 min (24 atoms, 98 k-points, spin-polarised, light settings) on 16 vCPUs (Intel Xeon), summing to 15 min.", "r²SCAN relaxation, 3 runs (12 atoms): from 35 s (216 k-points, spin-polarised, 5 steps) to 94 s (480 k-points, spin-polarised, 4 steps) on 16 vCPUs (Intel Xeon), summing to 2.8 min.", "r²SCAN single point with band energies (12 atoms, 504 k-points, bands at 348 k-points, spin-polarised): 86 s on 16 vCPUs (Intel Xeon).", "r²SCAN single point with density of states (12 atoms, 120 k-points, 960-point k-mesh for the density of states, spin-polarised): 41 s on 16 vCPUs (Intel Xeon).", "r²SCAN+SOC single point with density of states (12 atoms, 120 k-points, 960-point k-mesh for the density of states): 2.5 min on 16 vCPUs (Intel Xeon).", "Together these used 6.0 vCPU-hours."]}}